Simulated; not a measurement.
{"formula": "Al6C3N2", "space_group": "R-3m", "property": "point defect", "of": {"defect": "interstitial C"}, "method": {"name": "HSE06 supercell at one k-point, with the atoms held where r²SCAN left them after a search in PBEsol, and corrected for its size", "program": "VASP 6.6.1, with our DFT code for the band gap and the permittivities, and pydefect 0.10.1 for the correction", "known_error": "This sort of defect wasn't checked systematically, but donors' levels deeper than 0.1 eV were 0.3 eV from measured ones on average, and anion vacancies' 0.5 eV; those tests had no host whose gap r²SCAN closes."}, "notes": ["Charges from +4 to −2 were calculated, in a supercell of 99 atoms whose images lie 9.8 Å apart. There, at one mean-value k-point, away from Γ, VASP relaxed 38 defect structures with PBEsol, and then, with r²SCAN, the best at each charge that the defect held. A relaxation stops, often at its first step in the second functional, once it is predicted to gain under 4 meV more in the first or 8 meV in the second, and that gain is counted. One that runs out of steps may have up to 50 meV left. The size correction (after Kumagai and Oba) uses a static permittivity of 12.2 to 13.2 by axis, from our DFT code's perturbation theory with r²SCAN. That functional gives this crystal next to no gap, so the permittivity is a rough one, from a coarse k-mesh that avoids the points of high symmetry, and with the response to a field in HSE06."], "caution": "Some of these results are doubtful; see the notes after them.", "values": {"host_band_gap_eV": 0.41}, "structure": {"cell": {"a": 3.257, "c": 40.257}, "sites": [["Al", "6c", 0, 0, 0.0873], ["Al", "6c", 0, 0, 0.1893], ["Al", "6c", 0, 0, 0.3087], ["C", "3a", 0, 0, 0], ["C", "6c", 0, 0, 0.1349], ["N", "6c", 0, 0, 0.2636]], "relaxed_in": "r²SCAN", "starting_structure": "a measured one from the Crystallography Open Database"}, "ground_state": {"method": "r²SCAN", "program": "our DFT code", "energy_above_hull_meV_per_atom": 101, "magnetic_order": "none"}, "notes_on_the_results": {"notes": ["VASP then ran HSE06 on five of the defect's structures and on the perfect cell, with the atoms held. Those are the states that were stable in r²SCAN or might become so, and the hybrid hasn't tested any other charge. The valence-band top is the perfect cell's highest level, moved by r²SCAN's step from its k-point to the true top, and the gap of 0.4 eV is HSE06's by our DFT code.", "As the Fermi level rises through the gap, the defect's charge seems to go from +3 to 0, then −1, then −2. (+3/0) isn't settled: at a charge of 0, a further hole may well be held like the one before it, but this method can't show by how much. The charge of +3 may not be stable at all, since the state at a charge of 0 may lie lower. (0/−1) isn't settled: at a charge of 0, a further hole may well be held like the one before it, but this method can't show by how much. (−1/−2) isn't settled: at a charge of −1, no state was found that holds its hole, but with a calculated band mass of 1.9 free-electron masses that would be bound too tightly for a hydrogen-like model.", "Counting from the valence-band top, the study from r²SCAN's energies, in the same gap, has (+3/+2) at 0.03 eV; (+2/0) not settled; (0/−1) not settled; (−1/−2) not settled. Not all of that study's levels are settled.", "At a charge of +3, with one unpaired electron and 55% of the atoms' spin on one C, it has 3 C at 1.60 Å. At a charge of −2, it has 1 C at 1.56 Å and 1 Al at 1.90 Å, and one C atom has moved 0.8 Å away from it.", "In HSE06 some of the charge is in a band at a charge of −1, so that state is left out.", "These further numbers aren't settled. A state at a charge of −1 isn't counted, since some of the charge is in a band. If it is counted, then by HSE06's own states, at +4, +3, +2, −1 and −2, the metastable (−1/−2) lies 0.11 eV above the valence-band top, and (+2/−2) lies 0.12 eV above the valence-band top. The energy of so spread a hole depends on the cell. At its one k-point, the perfect crystal's highest filled level lies 0.12 eV below the valence-band top, and the hole gains up to 0.12 eV by exchange with itself.", "Each charge's spin was chosen in PBEsol, at a k-point that splits degenerate levels, so a higher one may be the true one. Only its likeliest places were calculated, so a lower one may have been missed. With so narrow a gap in r²SCAN the bands are far from parabolic, so the band mass is rough, and so is a shallow level's depth. Only the nearest neighbours are listed, so longer bonds may be left out.", "In r²SCAN the crystal's bands meet or nearly do, so its step to the valence-band top is rough.", "The remaining notes are on the crystal's structure and ground state.", "The ground state's bands, in r²SCAN, touch or overlap only slightly, and that functional can close a real gap."]}, "run_times": {"this_property": ["Our DFT code, r²SCAN single point (11 atoms, 100 k-points): 5 s on 4 vCPUs (AMD EPYC).", "Our DFT code, HSE06 single point (11 atoms, 128 k-points): 14 s on 16 vCPUs (AMD EPYC).", "Our DFT code, r²SCAN single point with band energies (11 atoms, 196 k-points, bands at 4 k-points): 6 s on 4 vCPUs (AMD EPYC).", "Our DFT code, r²SCAN DFPT permittivity and Born charges with their ground state (11 atoms, 100 k-points): 41 s on 16 vCPUs (AMD EPYC).", "Our DFT code, HSE06 DFPT permittivity and Born charges with their ground state (11 atoms, 100 k-points): 31 min on 16 vCPUs (AMD EPYC).", "Our DFT code, r²SCAN DFPT Γ-point phonons with their ground state (11 atoms, 100 k-points): 2.1 min on 16 vCPUs (AMD EPYC).", "pydefect, finite-size charge corrections, 40 runs: 2 to 3 s each on 4 vCPUs (AMD EPYC), summing to 97 s.", "Its runs, timed or not, include those on the perfect crystal, and the semilocal search for the defect's structures."]}}